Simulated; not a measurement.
{"formula": "Mn", "space_group": "I-43m", "property": "dilute substitutional solute", "of": {"solute": "Al"}, "method": {"name": "r²SCAN supercell, relaxed in a fixed cell and corrected for its strain", "program": "dft", "known_error": "In pure non-magnetic metals, plain r²SCAN missed 22 measured heats of solution by 0.13 eV on average and up to 0.5, 32 changes of volume by 0.6 Å³ and up to 3.8, with transition metals' the worst, and 18 bindings with a vacancy by 0.07 eV and up to 0.2, and all three heats at saturation were 0.3 to 0.7 eV too high; no magnet was checked in this functional."}, "notes": ["No site between the atoms was calculated. Each relaxation kept its starting symmetry, so a lower form with less would have been missed. Zero-point motion and the entropy of vibrations are left out.", "An element's sites are numbered in the order in which the structure lists them.", "The remaining notes are on the crystal's structure and ground state.", "A real form can lie above another if it is made at high pressure or temperature. DFT can also misrank two forms, as r²SCAN puts rutile above anatase, and hcp Co above bcc.", "r²SCAN can give a metal moments that are too large, or that the real one lacks, and can choose the wrong order.", "r²SCAN's large moments on Mn made several metals' volumes over 5% too large in our tests."], "caution": "The crystal's structure or ground state is in some doubt; see the notes after the results.", "structure": {"cell": {"a": 9.396}, "sites": [["Mn", "2a", 0, 0, 0], ["Mn", "8c", 0.1697, 0.1697, 0.1697], ["Mn", "24g", 0.0966, 0.0966, 0.7104], ["Mn", "24g", 0.1417, 0.1417, 0.4574]], "relaxed_in": "r²SCAN", "starting_structure": "a measured one from the Crystallography Open Database"}, "values": {"replaces": "Mn", "site": ["Mn", "8c", 0.1697, 0.1697, 0.1697], "heat_of_solution_from_its_element_eV": -0.7, "the_same_with_the_replaced_atom_put_in_its_reference_form_eV": -0.82, "heat_of_solution_at_saturation_eV": null, "change_of_volume_Å3_per_solute_atom": -6.2}, "ground_state": {"method": "r²SCAN", "program": "dft", "energy_above_hull_meV_per_atom": 119, "magnetic_order": "ferrimagnetic"}, "notes_on_the_results": {"notes": ["One atom of Al took the place of one of Mn in a ferrimagnetic supercell of 58 atoms that repeats every 9.4 Å, and the atoms were relaxed in the fixed cell. Each of four unlike sites was calculated.", "Its heat of solution on Mn2 is −0.82 eV, counted from fcc Al (space group Fm-3m). It would be −0.79 eV on Mn3, −0.58 eV on Mn4 and −0.43 eV on Mn1. At saturation the heat on Mn2 is −0.07 eV, with a chemical potential, counted from the element at 0 K, of −0.74 eV for Al, in equilibrium with solid Mn₃Al from our own calculations. That heat depends on how stable solid Mn₃Al really is, for which only a predicted structure was used. The heats in these notes put the replaced atom in its element's reference form, which by this method lies 119 meV per atom below the host. That lowers them by as much, or by more where a compound sets one. The heat at saturation isn't settled for this form of the host, and is only for information.", "Relaxing moves the nearest atoms: 16 Mn by between 0.14 Å inwards and 0.02 Å outwards. By the cell's stress and the host's bulk modulus, each atom of Al would shrink the crystal by 6.2 Å³, or 43% of a mean atom's volume. The Al has next to no moment. It changes the crystal's net moment by −0.78 μB.", "The remaining notes are on the crystal's structure and ground state.", "Its volume ends 17% larger than in the measured structure from which it began, which is beyond the usual error.", "Another structure of this formula, in space group Im-3m, lies 119 meV per atom below the crystal."]}, "run_times": {"this_property": ["Choice of a supercell: 2 s on 16 vCPUs (AMD EPYC).", "r²SCAN single point, 5 runs (spin-polarised): from 79 s (29 atoms, 8×8×8 k-mesh) to 5.5 min (58 atoms, 256 k-points) on 16 vCPUs, summing to 13 min.", "r²SCAN single point, 2 runs (58 atoms, 256 k-points, spin-polarised): 7.1 to 7.9 min each on 32 vCPUs (AMD EPYC).", "r²SCAN relaxation in a fixed cell, 8 runs (58 atoms, 3×3×3 k-mesh, spin-polarised): from 80 s to 4.7 min (both of those: 5 steps) on 16 vCPUs (AMD EPYC), summing to 24 min.", "Together these used 18 vCPU-hours.", "Its runs, timed or not, include those on the perfect crystal, but not any shared ones behind its elements' energies and its competing phases."]}}